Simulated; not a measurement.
{"material": "monolayer PtSe₂ on ZrC(100)", "family": "contacts to monolayer semiconductors", "design": {"channel": "PtSe2", "contact": "ZrC", "face": null}, "system": "monolayer PtSe₂ on ZrC(100)", "channel": "PtSe₂", "contact": "ZrC", "contact_structure": "rock salt", "contact_face": "(100)", "method": "One unstrained sheet on a slab of the contact, relaxed in r²SCAN+rVV10 by our DFT code, with 0.1 eV of Gaussian smearing, from a structure that the learned potential PET-MAD had chosen and relaxed. The free sheet's HSE06 band edges, with spin–orbit shifts from r²SCAN in VASP, are placed by the electrostatic potential at the sheet's innermost atoms. The values are the cells' weighted mean.", "check_against_measurements": {"summary": "Against published spectra of 18 monolayers on clean conductors (such as those of Bruix et al.), hole barriers were 0.20 eV off (root mean square, and 0.64 at worst), and the change from one channel to another 0.13 eV off, while three monolayer transistors' electron barriers (Xing et al. and Liu et al.) were 0.16 to 0.63 eV under the calculated ones. The change from one contact to another is much less sure: in those spectra it was 0.23 eV off, no better than predicting no change (0.20), and in devices, mostly of thicker flakes that were calculated as one sheet, it was 0.34 eV off against 0.42, a gain that rests on one laboratory's series, with only 5 of 14 large calculated changes measured at half their size or more. One more measured contact gave no result, as its relaxation didn't settle. A later comparison, with one spectrum each of MoSSe, WSSe, PtTe₂, phosphorene, arsenene and PbI₂ (such as that of Sakano et al.), was worse: their hole barriers were 0.38 eV off (0.73 for phosphorene), and a change of channel 0.41 eV, against 0.73 for predicting none. Beyond those, only the dichalcogenides of Mo and W, PtSe₂, InSe and GaSe were compared. The other properties, the metallic compounds and most of the other contacts weren't.", "properties": {"electron barrier": {"bar": "missed, with an error of 0.23 eV in a change of contact in spectra, against 0.20 for predicting no change, though it met the bar in devices and, over all the spectra, for a change of channel", "least_change_taken_as_resolved": "0.45 eV"}, "hole barrier": {"bar": "missed, with an error of 0.23 eV in a change of contact in spectra, against 0.20 for predicting no change, though it met the bar in devices and, over all the spectra, for a change of channel", "least_change_taken_as_resolved": "0.45 eV"}}, "failed": {"a barrier's change between two contacts, against spectra": "an error in a change of 0.23 eV, against a bar of 0.40 and 0.20 for predicting no change, though it beat that against devices"}}, "limits": "This is an ideal, clean and static contact to an undoped sheet, unlike a metal that is evaporated straight onto one. The free sheet's edges are moved rigidly, which leaves out the contact's screening of the gap and the mixing of their states. Barriers read from transistors can be far lower. Only pure Fe, Co and Ni have spin, and no charge density wave is looked for, though a contact's free top layer can relax into one. The sheet can shift one thin slab's work function by up to about 0.3 eV.", "caution": "Some of these results are doubtful; see the notes after them.", "definitions": "The electron barrier is the sheet's conduction edge less the Fermi level, and the hole barrier the Fermi level less its valence edge. The spacing is between the two facing planes of atoms. The work of separation parts the two without letting either relax.", "free_sheet": {"structure": "1T", "lattice_A": [3.684, 3.684], "ionisation_energy_eV": 5.874, "electron_affinity_eV": 4.133}, "values": {"electron_barrier_eV": 0.439, "hole_barrier_eV": 1.302, "work_function_of_slab_underside_eV": 3.881, "vacuum_level_change_on_adding_sheet_eV": 0.666, "rigid_work_of_separation_J_per_m2": 0.818, "spacing_between_outer_planes_A": 2.885}, "cells": [{"contact_thickness": "4 planes", "contact_strains": [-0.0306, -0.0405], "area_A2": 82.29, "weight": 0.5, "values": {"electron_barrier_eV": 0.435, "hole_barrier_eV": 1.306, "work_function_of_slab_underside_eV": 3.832, "vacuum_level_change_on_adding_sheet_eV": 0.71, "rigid_work_of_separation_J_per_m2": 0.844, "spacing_between_outer_planes_A": 2.883}, "largest_force_eV_per_A": 0.013, "structure_from_learned_potential": {"cell_A": [[0.0, 6.382, 0.0], [-12.896, -3.191, 0.0], [0.0, 0.0, 26.682]], "symbols": ["Pt", "Se", "Se", "Pt", "Se", "Se", "Pt", "Se", "Se", "Pt", "Se", "Se", "Pt", "Se", "Se", "Pt", "Se", "Se", "Pt", "Se", "Se", "Zr", "Zr", "Zr", "Zr", "Zr", "Zr", "Zr", "Zr", "C", "C", "C", "C", "C", "C", "C", "C", "Zr", "Zr", "Zr", "Zr", "Zr", "Zr", "Zr", "Zr", "C", "C", "C", "C", "C", "C", "C", "C", "Zr", "Zr", "Zr", "Zr", "Zr", "Zr", "Zr", "Zr", "C", "C", "C", "C", "C", "C", "C", "C", "Zr", "Zr", "Zr", "Zr", "Zr", "Zr", "Zr", "Zr", "C", "C", "C", "C", "C", "C", "C", "C"], "positions_A": [[-11.494, 5.388, 18.341], [-11.484, 7.535, 19.645], [-9.651, 6.421, 17.016], [-7.803, 5.388, 18.341], [-7.815, 7.534, 19.647], [-5.983, 6.441, 17.026], [-9.648, 8.57, 18.276], [-9.65, 10.672, 19.662], [-7.766, 9.683, 16.989], [-4.118, 5.383, 18.345], [-4.118, 7.512, 19.681], [-2.324, 6.466, 17.019], [-5.965, 8.572, 18.319], [-5.976, 10.687, 19.682], [-4.082, 9.655, 17.019], [-0.436, 5.38, 18.314], [-0.428, 7.494, 19.68], [1.368, 6.495, 16.988], [-2.284, 8.574, 18.345], [-2.283, 10.705, 19.679], [-0.423, 9.629, 17.024], [0.011, 0.0, 14.166], [-3.212, 0.0, 14.17], [-6.441, -0.0, 14.168], [-9.67, -0.003, 14.166], [-0.003, 3.19, 14.167], [-3.233, 3.191, 14.17], [-6.457, 3.191, 14.168], [-9.671, 3.189, 14.156], [-11.28, -1.586, 14.095], [-1.606, 1.598, 14.103], [-4.834, 1.594, 14.108], [-8.06, 1.589, 14.106], [-11.282, 1.589, 14.106], [-1.612, 4.784, 14.108], [-4.839, 4.789, 14.104], [-8.062, -1.587, 14.096], [-11.284, 1.595, 11.796], [-1.612, 4.786, 11.796], [-4.836, 4.786, 11.796], [-8.06, -1.595, 11.796], [-11.284, -1.595, 11.796], [-1.612, 1.595, 11.796], [-4.836, 1.595, 11.796], [-8.06, 1.595, 11.796], [-9.672, 3.191, 11.81], [0.0, 6.382, 11.81], [-3.224, 0.0, 11.81], [-6.448, 0.0, 11.81], [-9.672, 0.0, 11.81], [0.0, 3.191, 11.81], [-3.224, 3.191, 11.81], [-6.448, 3.191, 11.81], [-9.672, 0.0, 9.43], [0.0, 3.191, 9.43], [-3.224, 3.191, 9.43], [-6.448, 3.191, 9.43], [-9.672, 3.191, 9.43], [0.0, 0.0, 9.43], [-3.224, 0.0, 9.43], [-6.448, 0.0, 9.43], [-8.06, 1.595, 9.372], [-11.284, 1.595, 9.372], [-1.612, 4.786, 9.372], [-4.836, 4.786, 9.372], [-8.06, -1.595, 9.372], [-11.284, -1.595, 9.372], [-1.612, 1.595, 9.372], [-4.836, 1.595, 9.372], [-8.06, -1.595, 7.084], [-11.284, -1.595, 7.084], [-1.612, 1.595, 7.084], [-4.836, 1.595, 7.084], [-8.06, 1.595, 7.084], [-11.284, 1.595, 7.084], [-1.612, 4.786, 7.084], [-4.836, 4.786, 7.084], [-6.448, 0.0, 7.0], [-9.672, 0.0, 7.0], [-12.896, 0.0, 7.0], [-3.224, 3.191, 7.0], [-6.448, 3.191, 7.0], [-9.672, 3.191, 7.0], [-12.896, -3.191, 7.0], [-3.224, 0.0, 7.0]]}, "structure_after_dft": {"cell_A": [[0.0, 6.382, 0.0], [-12.896, -3.191, 0.0], [0.0, 0.0, 26.682]], "symbols": ["Pt", "Se", "Se", "Pt", "Se", "Se", "Pt", "Se", "Se", "Pt", "Se", "Se", "Pt", "Se", "Se", "Pt", "Se", "Se", "Pt", "Se", "Se", "Zr", "Zr", "Zr", "Zr", "Zr", "Zr", "Zr", "Zr", "C", "C", "C", "C", "C", "C", "C", "C", "Zr", "Zr", "Zr", "Zr", "Zr", "Zr", "Zr", "Zr", "C", "C", "C", "C", "C", "C", "C", "C", "Zr", "Zr", "Zr", "Zr", "Zr", "Zr", "Zr", "Zr", "C", "C", "C", "C", "C", "C", "C", "C", "Zr", "Zr", "Zr", "Zr", "Zr", "Zr", "Zr", "Zr", "C", "C", "C", "C", "C", "C", "C", "C"], "positions_A": [[-11.493, 5.331, 18.366], [-11.478, 7.479, 19.666], [-9.651, 6.364, 17.028], [-7.807, 5.331, 18.366], [-7.822, 7.479, 19.667], [-5.987, 6.383, 17.04], [-9.65, 8.513, 18.296], [-9.65, 10.619, 19.676], [-7.752, 9.628, 16.998], [-4.127, 5.324, 18.374], [-4.123, 7.457, 19.702], [-2.333, 6.41, 17.033], [-5.963, 8.512, 18.349], [-5.978, 10.635, 19.702], [-4.075, 9.598, 17.036], [-0.441, 5.321, 18.344], [-0.426, 7.442, 19.7], [1.354, 6.44, 16.996], [-2.278, 8.516, 18.375], [-2.279, 10.65, 19.699], [-0.42, 9.571, 17.04], [0.015, 0.004, 14.162], [-3.208, 0.005, 14.168], [-6.438, 0.003, 14.162], [-9.671, 0.0, 14.153], [-0.008, 3.194, 14.16], [-3.24, 3.195, 14.168], [-6.463, 3.195, 14.163], [-9.672, 3.192, 14.142], [-11.282, -1.591, 14.116], [-1.613, 1.598, 14.127], [-4.842, 1.595, 14.129], [-8.063, 1.591, 14.12], [-11.281, 1.591, 14.119], [-1.606, 4.786, 14.129], [-4.834, 4.788, 14.128], [-8.062, -1.591, 14.117], [-11.284, 1.595, 11.789], [-1.612, 4.786, 11.789], [-4.836, 4.786, 11.789], [-8.06, -1.595, 11.789], [-11.284, -1.595, 11.789], [-1.612, 1.595, 11.789], [-4.836, 1.595, 11.789], [-8.06, 1.595, 11.789], [-9.672, 3.191, 11.794], [0.0, 6.382, 11.794], [-3.224, 0.0, 11.794], [-6.448, 0.0, 11.794], [-9.672, 0.0, 11.794], [0.0, 3.191, 11.794], [-3.224, 3.191, 11.794], [-6.448, 3.191, 11.794], [-9.672, 0.0, 9.417], [0.0, 3.191, 9.417], [-3.224, 3.191, 9.417], [-6.448, 3.191, 9.417], [-9.672, 3.191, 9.417], [0.0, 0.0, 9.417], [-3.224, 0.0, 9.417], [-6.448, 0.0, 9.417], [-8.06, 1.595, 9.377], [-11.284, 1.595, 9.377], [-1.612, 4.786, 9.377], [-4.836, 4.786, 9.377], [-8.06, -1.595, 9.377], [-11.284, -1.595, 9.377], [-1.612, 1.595, 9.377], [-4.836, 1.595, 9.377], [-8.06, -1.595, 7.077], [-11.284, -1.595, 7.077], [-1.612, 1.595, 7.077], [-4.836, 1.595, 7.077], [-8.06, 1.595, 7.077], [-11.284, 1.595, 7.077], [-1.612, 4.786, 7.077], [-4.836, 4.786, 7.077], [-6.448, 0.0, 7.023], [-9.672, 0.0, 7.023], [-12.896, 0.0, 7.023], [-3.224, 3.191, 7.023], [-6.448, 3.191, 7.023], [-9.672, 3.191, 7.023], [-12.896, -3.191, 7.023], [-3.224, 0.0, 7.023]]}}, {"contact_thickness": "5 planes", "contact_strains": [-0.0306, -0.0405], "area_A2": 82.29, "weight": 0.5, "values": {"electron_barrier_eV": 0.444, "hole_barrier_eV": 1.297, "work_function_of_slab_underside_eV": 3.929, "vacuum_level_change_on_adding_sheet_eV": 0.622, "rigid_work_of_separation_J_per_m2": 0.792, "spacing_between_outer_planes_A": 2.887}, "largest_force_eV_per_A": 0.015, "structure_from_learned_potential": {"cell_A": [[0.0, 6.382, 0.0], [-12.896, -3.191, 0.0], [0.0, 0.0, 29.074]], "symbols": ["Pt", "Se", "Se", "Pt", "Se", "Se", "Pt", "Se", "Se", "Pt", "Se", "Se", "Pt", "Se", "Se", "Pt", "Se", "Se", "Pt", "Se", "Se", "Zr", "Zr", "Zr", "Zr", "Zr", "Zr", "Zr", "Zr", "C", "C", "C", "C", "C", "C", "C", "C", "Zr", "Zr", "Zr", "Zr", "Zr", "Zr", "Zr", "Zr", "C", "C", "C", "C", "C", "C", "C", "C", "Zr", "Zr", "Zr", "Zr", "Zr", "Zr", "Zr", "Zr", "C", "C", "C", "C", "C", "C", "C", "C", "Zr", "Zr", "Zr", "Zr", "Zr", "Zr", "Zr", "Zr", "C", "C", "C", "C", "C", "C", "C", "C", "Zr", "Zr", "Zr", "Zr", "Zr", "Zr", "Zr", "Zr", "C", "C", "C", "C", "C", "C", "C", "C"], "positions_A": [[-13.327, 5.381, 20.705], [-13.32, 7.494, 22.071], [-11.522, 6.495, 19.38], [-9.644, 5.38, 20.666], [-9.646, 7.481, 22.053], [-7.761, 6.492, 19.381], [-11.491, 8.579, 20.732], [-11.479, 10.727, 22.036], [-9.647, 9.612, 19.406], [-5.961, 5.381, 20.711], [-5.972, 7.497, 22.074], [-4.079, 6.465, 19.411], [-7.799, 8.578, 20.732], [-7.811, 10.725, 22.038], [-5.978, 9.632, 19.417], [-2.28, 5.384, 20.736], [-2.279, 7.515, 22.07], [-0.42, 6.439, 19.415], [-4.114, 8.574, 20.736], [-4.114, 10.704, 22.073], [-2.32, 9.658, 19.41], [-0.003, -0.001, 16.555], [-3.233, -0.0, 16.557], [-6.457, -0.0, 16.555], [-9.672, -0.002, 16.542], [0.01, 3.191, 16.552], [-3.213, 3.191, 16.557], [-6.442, 3.19, 16.556], [-9.67, 3.188, 16.554], [-11.282, -1.602, 16.503], [-1.612, 1.594, 16.503], [-4.839, 1.598, 16.499], [-8.062, 1.604, 16.491], [-11.28, 1.605, 16.49], [-1.607, 4.789, 16.498], [-4.834, 4.784, 16.503], [-8.06, -1.602, 16.502], [-11.284, 1.595, 14.181], [-1.612, 4.786, 14.181], [-4.836, 4.786, 14.181], [-8.06, -1.595, 14.181], [-11.284, -1.595, 14.181], [-1.612, 1.595, 14.181], [-4.836, 1.595, 14.181], [-8.06, 1.595, 14.181], [-9.672, 3.191, 14.201], [0.0, 6.382, 14.201], [-3.224, 0.0, 14.201], [-6.448, 0.0, 14.201], [-9.672, 0.0, 14.201], [0.0, 3.191, 14.201], [-3.224, 3.191, 14.201], [-6.448, 3.191, 14.201], [-9.672, 0.0, 11.799], [0.0, 3.191, 11.799], [-3.224, 3.191, 11.799], [-6.448, 3.191, 11.799], [-9.672, 3.191, 11.799], [0.0, 0.0, 11.799], [-3.224, 0.0, 11.799], [-6.448, 0.0, 11.799], [-8.06, 1.595, 11.78], [-11.284, 1.595, 11.78], [-1.612, 4.786, 11.78], [-4.836, 4.786, 11.78], [-8.06, -1.595, 11.78], [-11.284, -1.595, 11.78], [-1.612, 1.595, 11.78], [-4.836, 1.595, 11.78], [-8.06, -1.595, 9.434], [-11.284, -1.595, 9.434], [-1.612, 1.595, 9.434], [-4.836, 1.595, 9.434], [-8.06, 1.595, 9.434], [-11.284, 1.595, 9.434], [-1.612, 4.786, 9.434], [-4.836, 4.786, 9.434], [-6.448, 0.0, 9.383], [-9.672, 0.0, 9.383], [-12.896, 0.0, 9.383], [-3.224, 3.191, 9.383], [-6.448, 3.191, 9.383], [-9.672, 3.191, 9.383], [-12.896, -3.191, 9.383], [-3.224, 0.0, 9.383], [-6.448, 3.191, 7.089], [-9.672, 3.191, 7.089], [-12.896, 3.191, 7.089], [-3.224, 0.0, 7.089], [-6.448, 0.0, 7.089], [-9.672, 0.0, 7.089], [-12.896, 0.0, 7.089], [-3.224, 3.191, 7.089], [-4.836, 4.786, 7.0], [-8.06, -1.595, 7.0], [-11.284, -1.595, 7.0], [-1.612, 1.595, 7.0], [-4.836, 1.595, 7.0], [-8.06, 1.595, 7.0], [-11.284, 1.595, 7.0], [-1.612, 4.786, 7.0]]}, "structure_after_dft": {"cell_A": [[0.0, 6.382, 0.0], [-12.896, -3.191, 0.0], [0.0, 0.0, 29.074]], "symbols": ["Pt", "Se", "Se", "Pt", "Se", "Se", "Pt", "Se", "Se", "Pt", "Se", "Se", "Pt", "Se", "Se", "Pt", "Se", "Se", "Pt", "Se", "Se", "Zr", "Zr", "Zr", "Zr", "Zr", "Zr", "Zr", "Zr", "C", "C", "C", "C", "C", "C", "C", "C", "Zr", "Zr", "Zr", "Zr", "Zr", "Zr", "Zr", "Zr", "C", "C", "C", "C", "C", "C", "C", "C", "Zr", "Zr", "Zr", "Zr", "Zr", "Zr", "Zr", "Zr", "C", "C", "C", "C", "C", "C", "C", "C", "Zr", "Zr", "Zr", "Zr", "Zr", "Zr", "Zr", "Zr", "C", "C", "C", "C", "C", "C", "C", "C", "Zr", "Zr", "Zr", "Zr", "Zr", "Zr", "Zr", "Zr", "C", "C", "C", "C", "C", "C", "C", "C"], "positions_A": [[-13.336, 5.321, 20.733], [-13.318, 7.439, 22.091], [-11.537, 6.436, 19.389], [-9.647, 5.324, 20.685], [-9.648, 7.427, 22.068], [-7.752, 6.433, 19.391], [-11.49, 8.52, 20.757], [-11.477, 10.676, 22.05], [-9.648, 9.556, 19.417], [-5.958, 5.321, 20.739], [-5.977, 7.44, 22.092], [-4.072, 6.402, 19.426], [-7.805, 8.52, 20.757], [-7.819, 10.674, 22.052], [-5.983, 9.573, 19.431], [-2.274, 5.322, 20.765], [-2.281, 7.458, 22.089], [-0.419, 6.379, 19.43], [-4.126, 8.512, 20.765], [-4.115, 10.646, 22.092], [-2.33, 9.596, 19.424], [-0.009, 0.003, 16.54], [-3.24, 0.004, 16.545], [-6.463, 0.004, 16.536], [-9.673, 0.0, 16.513], [0.014, 3.194, 16.534], [-3.208, 3.195, 16.545], [-6.438, 3.194, 16.541], [-9.671, 3.192, 16.533], [-11.28, -1.599, 16.516], [-1.606, 1.596, 16.525], [-4.834, 1.599, 16.526], [-8.062, 1.6, 16.516], [-11.281, 1.601, 16.515], [-1.613, 4.79, 16.525], [-4.842, 4.787, 16.526], [-8.064, -1.598, 16.517], [-11.284, 1.595, 14.172], [-1.612, 4.786, 14.172], [-4.836, 4.786, 14.172], [-8.06, -1.595, 14.172], [-11.284, -1.595, 14.172], [-1.612, 1.595, 14.172], [-4.836, 1.595, 14.172], [-8.06, 1.595, 14.172], [-9.672, 3.191, 14.191], [0.0, 6.382, 14.191], [-3.224, 0.0, 14.191], [-6.448, 0.0, 14.191], [-9.672, 0.0, 14.191], [0.0, 3.191, 14.191], [-3.224, 3.191, 14.191], [-6.448, 3.191, 14.191], [-9.672, 0.0, 11.792], [0.0, 3.191, 11.792], [-3.224, 3.191, 11.792], [-6.448, 3.191, 11.792], [-9.672, 3.191, 11.792], [0.0, 0.0, 11.792], [-3.224, 0.0, 11.792], [-6.448, 0.0, 11.792], [-8.06, 1.595, 11.778], [-11.284, 1.595, 11.778], [-1.612, 4.786, 11.778], [-4.836, 4.786, 11.778], [-8.06, -1.595, 11.778], [-11.284, -1.595, 11.778], [-1.612, 1.595, 11.778], [-4.836, 1.595, 11.778], [-8.06, -1.595, 9.413], [-11.284, -1.595, 9.413], [-1.612, 1.595, 9.413], [-4.836, 1.595, 9.413], [-8.06, 1.595, 9.413], [-11.284, 1.595, 9.413], [-1.612, 4.786, 9.413], [-4.836, 4.786, 9.413], [-6.448, 0.0, 9.372], [-9.672, 0.0, 9.372], [-12.896, 0.0, 9.372], [-3.224, 3.191, 9.372], [-6.448, 3.191, 9.372], [-9.672, 3.191, 9.372], [-12.896, -3.191, 9.372], [-3.224, 0.0, 9.372], [-6.448, 3.191, 7.077], [-9.672, 3.191, 7.077], [-12.896, 3.191, 7.077], [-3.224, 0.0, 7.077], [-6.448, 0.0, 7.077], [-9.672, 0.0, 7.077], [-12.896, 0.0, 7.077], [-3.224, 3.191, 7.077], [-4.836, 4.786, 7.014], [-8.06, -1.595, 7.014], [-11.284, -1.595, 7.014], [-1.612, 1.595, 7.014], [-4.836, 1.595, 7.014], [-8.06, 1.595, 7.014], [-11.284, 1.595, 7.014], [-1.612, 4.786, 7.014]]}}], "notes_on_the_results": {"notes": ["some of the sheet's atoms lie about a bond's length from the contact's, so mixed states may lie in its gap"]}, "run_times": ["starting structure from the learned potential PET-MAD, 2 runs (85 to 101 atoms): 49 to 54 s each on 16 vCPUs (AMD EPYC).", "r²SCAN+rVV10 relaxation in our DFT code (85 atoms): 319 s on 16 vCPUs (AMD EPYC).", "r²SCAN+rVV10 single point in our DFT code, 2 runs (85 to 101 atoms): 111 to 123 s each on 60 vCPUs (AMD EPYC).", "r²SCAN+rVV10 single points on the whole and its two parts in our DFT code (85 atoms): 376 s on 16 vCPUs (Intel Xeon).", "r²SCAN+rVV10 relaxation in our DFT code (101 atoms): 250 s on 60 vCPUs (AMD EPYC).", "r²SCAN+rVV10 single points on the whole and its two parts in our DFT code (101 atoms): 128 s on 60 vCPUs (AMD EPYC)."]}